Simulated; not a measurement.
{"formula": "Ti3SbS8", "space_group": "R-3m", "property": "one free layer's structure and bands, and the energy to peel it off the crystal", "method": {"name": "r²SCAN+rVV10", "program": "dft", "known_error": "In our tests its exfoliation energies lay within the wide scatter of measurements for three crystals and 35% under the one measurement for a fourth, and of gapless layers only graphene has been compared, whose work function it put 0.3 eV too low."}, "notes": ["The layer's values leave out spin–orbit coupling.", "The shortest contact between the crystal's layers is S–S.", "The layer was relaxed with about 14 Å of vacuum between its images, keeping its symmetry, and wasn't tested for distortions or unstable vibrations. Its cell is converged to about 0.3% by its stress, with any steps made between relaxations in fixed cells.", "The space group and the ground state are the bulk crystal's, as are the sizes of the errors in the later notes, though their warnings about the method hold for the layer too."], "caution": "Some of these results are doubtful; see the notes after them.", "values": {"exfoliation_energy_meV_per_Å2": 17.4, "exfoliation_energy_meV_per_atom": 62, "exfoliation_energy_from_a_better_stacking_meV_per_Å2": 19.1, "layer_band_gap_eV": 0.0, "layer_states_at_fermi_level_per_eV_per_atom": 0.27, "layer_work_function_eV": 5.95, "layer_magnetic_order": "none", "layer_thickness_between_outermost_nuclei_Å": 2.82, "layer_strain_when_freed_percent": 0.0, "layer_spacing_in_the_crystal_Å": 5.89, "shortest_contact_between_layers_Å": 3.64}, "structure": {"free_layer": {"layer_group_in_its_standard_setting": "p-3m1", "cell": {"a": 7.038, "b": 7.038, "gamma": 120.0}, "columns": ["element", "x", "y", "height_Å"], "atoms": [["Ti", 0.0, 0.5, 0.0], ["Ti", 0.5, 0.0, 0.0], ["Ti", 0.5, 0.5, 0.0], ["Sb", 0.0, 0.0, 0.0], ["S", 0.1733, 0.3465, -1.408], ["S", 0.1733, 0.8267, -1.408], ["S", 0.6535, 0.8267, -1.408], ["S", 0.6667, 0.3333, -1.372], ["S", 0.3333, 0.6667, 1.372], ["S", 0.3465, 0.1733, 1.408], ["S", 0.8267, 0.1733, 1.408], ["S", 0.8267, 0.6535, 1.408]], "relaxed_in": "r²SCAN+rVV10"}, "bulk_crystal": {"cell": {"a": 7.038, "c": 17.66}, "sites": [["Ti", "9d", 0.5, 0, 0.5], ["Sb", "3b", 0, 0, 0.5], ["S", "6c", 0, 0, 0.2446], ["S", "18h", 0.1599, 0.8401, 0.087]], "relaxed_in": "r²SCAN+rVV10", "starting_structure": "a calculated one from the Alexandria database"}}, "ground_state": {"method": "r²SCAN+rVV10", "program": "dft", "energy_above_hull_meV_per_atom": 51, "magnetic_order": "none"}, "notes_on_the_results": {"notes": ["By an estimate from runs of rigid layers, the crystal would gain 1.7 meV/Å² by sliding its layers to another stacking.", "The remaining notes are on the crystal's structure and ground state.", "The crystal's relaxation began in space group C2/m with 12 atoms in the primitive cell, and ended within 0.03 Å of the higher symmetry of space group R-3m."]}, "run_times": {"this_property": ["r²SCAN+rVV10 single point, 11 runs (12 atoms): from 11 s (64 k-points, cell with vacuum) to 38 s (768 k-points) on 16 vCPUs (AMD EPYC), summing to 4.6 min.", "r²SCAN+rVV10 single point (12 atoms, 64 k-points, cell with vacuum): 18 s on 4 vCPUs (AMD EPYC).", "r²SCAN+rVV10 relaxation in a fixed cell, 2 runs (12 atoms, 64 k-points, cell with vacuum): 9 s (3 steps) and 9 s (4 steps) on 16 vCPUs (AMD EPYC).", "r²SCAN+rVV10 single point with band energies (12 atoms, 64 k-points, bands at 57 k-points, cell with vacuum): 13 s on 16 vCPUs (AMD EPYC).", "Together these used 83 vCPU-minutes."]}}